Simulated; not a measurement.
{"formula": "C7H6ClNO3S", "space_group": "P2_1/c", "property": "spin–orbit splittings at the band edges", "method": {"name": "r²SCAN with spin–orbit coupling", "program": "dft", "known_error": "In our tests on 11 semiconductors with no atom heavier than tellurium, r²SCAN's split-off energies were typically 5% under the measured ones (in Carrier and Wei, arXiv:cond-mat/0403409), while its gaps are usually too narrow, and its spin splittings have had only one test against measurement (Sakano et al., arXiv:1205.3005)."}, "notes": ["The bands, and so the gap, were made self-consistent with spin–orbit coupling, with no atom moved.", "The crystal has an inversion, which with time reversal keeps every level twofold, so no band's spins are split."], "caution": "The crystal's structure or ground state is in some doubt; see the notes after the results.", "structure": {"cell": {"a": 12.009, "b": 5.458, "c": 14.33, "beta": 116.82}, "sites": [["C", "4e", 0.0503, 0.1176, 0.3738], ["C", "4e", 0.2657, 0.2608, 0.2817], ["C", "4e", 0.2696, 0.1583, 0.3717], ["C", "4e", 0.3273, 0.3514, 0.731], ["C", "4e", 0.3399, 0.5545, 0.9114], ["C", "4e", 0.3959, 0.5646, 0.771], ["C", "4e", 0.4033, 0.6662, 0.8622], ["H", "4e", 0.0156, 0.1165, 0.2891], ["H", "4e", 0.0766, 0.5641, 0.9079], ["H", "4e", 0.2136, 0.0712, 0.7516], ["H", "4e", 0.3206, 0.2282, 0.1595], ["H", "4e", 0.4422, 0.6518, 0.7302], ["H", "4e", 0.4561, 0.6687, 0.3958], ["O", "4e", 0.1427, 0.555, 0.368], ["O", "4e", 0.2894, 0.5706, 0.0478], ["O", "4e", 0.4158, 0.6543, 0.542], ["N", "4e", 0.3488, 0.6655, 0.0063], ["S", "4e", 0.1853, 0.1758, 0.9299], ["Cl", "4e", 0.0679, 0.7401, 0.098]], "relaxed_in": "r²SCAN+rVV10", "starting_structure": "a measured one from the Crystallography Open Database"}, "values": {"r²SCAN_gap_without_the_coupling_eV": 1.94, "r²SCAN_gap_with_the_coupling_eV": 1.94, "valence_top_at": "Γ", "conduction_bottom_at": "Γ", "valence_spin_splitting_meV": 0, "valence_spin_splitting_coefficient_α_eV_Å": 0, "conduction_spin_splitting_meV": 0, "conduction_spin_splitting_coefficient_α_eV_Å": 0}, "ground_state": {"method": "r²SCAN+rVV10", "program": "dft", "energy_above_hull_meV_per_atom": 473, "magnetic_order": "none"}, "notes_on_the_results": {"notes": ["Without the coupling, neither edge is a threefold level that lies clear of the other bands, so no split-off energy is given.", "The remaining notes are on the crystal's structure and ground state.", "In our tests on crystals of molecules, so narrow a gap in r²SCAN+rVV10 was typically 25 to 40% narrower than HSE06's, which may itself be too narrow."]}, "run_times": {"this_property": ["r²SCAN single point, 2 runs (76 atoms): 9 s (16 k-points) and 28 s (48 k-points) on 16 vCPUs (Intel Xeon).", "r²SCAN single point with band energies, 2 runs (76 atoms, 16 k-points): 19 s (bands at 21 k-points) and 35 s (bands at 47 k-points) on 16 vCPUs (Intel Xeon).", "r²SCAN+SOC single point with band energies (76 atoms, 16 k-points, with a search for the band edges over many further k-points): 47 s on 16 vCPUs (Intel Xeon).", "Together these used 37 vCPU-minutes."]}}